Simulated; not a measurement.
{"formula": "Sm2SiO4Se", "space_group": "Pbcm", "property": "effective masses", "method": {"name": "r²SCAN without spin–orbit coupling or phonons, as the bare bands' conductivity masses, averaged over each edge's carriers at 300 K", "program": "Our DFT code and BoltzTraP2 26.3.1", "known_error": "We have no test with 4f electrons in the core, and in our tests against HSE06 with spin–orbit coupling, r²SCAN's mean masses were 8% off for the electrons of 12 semiconductors and 13% off for the holes of nine, which were mostly too light."}, "notes": ["A carrier's mass is the harmonic mean over directions.", "The distance to the next band is the least at one k-point, among the states within 0.1 eV of the edge.", "Real 4f levels, which are left out, can lie within the gap, and then take the place of a band edge.", "Values are capped at 50 mₑ. A heavier mass is only rough, and the interpolation's noise can make it far too light.", "Coordinates of k are in the reciprocal axes of the conventional cell.", "The remaining notes are on the crystal's structure and ground state.", "Sm is calculated as trivalent, with its 4f electrons held in the core, so their moment and levels are left out. Its PAW file is pslibrary's, regenerated with an added f projector that was set by agreement with VASP.", "Sm's empty 4f level may really lie below the conduction band, and narrow the gap.", "The gap in r²SCAN is usually too narrow, unless a real 4f level lies inside it."], "structure": {"cell": {"a": 6.123, "b": 7.093, "c": 10.937}, "sites": [["Sm", "4c", 0.1079, 0.25, 0], ["Sm", "4d", 0.3705, 0.5332, 0.25], ["Si", "4c", 0.612, 0.25, 0], ["O", "8e", 0.2285, 0.573, 0.0323], ["O", "8e", 0.449, 0.2362, 0.6185], ["Se", "4d", 0.0773, 0.8842, 0.25]], "relaxed_in": "r²SCAN", "starting_structure": "a calculated one from the Materials Project"}, "values": {"electron_mass_mₑ": 1.4, "electron_masses_by_direction_mₑ": {"along a": 0.96, "along c": 1.4, "along b": 2.4}, "electron_density_of_states_mass_mₑ": 2.3, "effective_density_of_conduction_states_at_300_K_per_cm3": 8.6e+19, "conduction_bottom_at": "zone-boundary point k = (0.5, 0, 0)", "distance_to_the_next_conduction_band_eV": 0.04, "hole_mass_mₑ": 0.97, "hole_masses_by_direction_mₑ": {"along b": 0.33, "along a": 22, "along c": "over 50"}, "hole_density_of_states_mass_mₑ": 7.1, "effective_density_of_valence_states_at_300_K_per_cm3": 4.8e+20, "valence_top_at": "Γ", "distance_to_the_next_valence_band_eV": 0.0}, "ground_state": {"method": "r²SCAN", "program": "our DFT code", "energy_above_hull_meV_per_atom": 0, "magnetic_order_without_4f_moments": "none"}, "notes_on_the_results": {"notes": ["Holes, whose edge lies at Γ: 0.33 mₑ along b, 21.6 along a and 120 along c, with a harmonic mean of 0.97. Their density-of-states mass, with all bands and valleys, is 7.14 mₑ. At the edge's own wavevector, the next band lies 0.01 eV lower. Among the states within 0.1 eV of the edge, that vertical distance falls to zero."]}, "run_times": {"this_property": ["Our DFT code, r²SCAN single point with band energies, 6 runs (32 atoms, 24 k-points): from 15 s (bands at 30 k-points) to 58 s (bands at 320 k-points) on 16 vCPUs, summing to 4.3 min.", "Our DFT code, r²SCAN single point with band energies (32 atoms, 24 k-points, bands at 1 k-point): 19 s on 4 vCPUs (AMD EPYC).", "BoltzTraP2, band interpolation and Boltzmann transport (32 atoms, 7 bands, 675 irreducible k-points): 11 s on 4 vCPUs (Intel Xeon).", "Together these used 71 vCPU-minutes."]}}